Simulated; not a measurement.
{"formula": "WMoSe4", "space_group": "P-3m1", "property": "Seebeck coefficient against doping and temperature", "of": {"carriers": "electrons"}, "method": {"name": "Boltzmann equation at a constant relaxation time, on r²SCAN's bands with spin–orbit coupling and without rVV10", "program": "The DFT code and BoltzTraP2 26.3.1", "known_error": "In our tests on 18 doped crystals with gaps under 1 eV in r²SCAN, it missed 76 measured coefficients by 24 μV/K in the median, and nine in ten by under 100. Our checks add no k-points between the lines that a note describes, so a value can occasionally be off by several times what they show, above all where many bands cross near an edge, as in a supercell."}, "notes": ["Each mass is that of one parabolic band with as many electrons and the same conductivity or Seebeck coefficient. Those are of the electrons alone, and count the undoped crystal's own among them.", "The values without an axis are for grains of all orientations side by side.", "While one sign of carrier conducts, the coefficient depends on how the relaxation time changes with energy, and not on its length. The second set of values has scattering in proportion to the density of states, which in doped crystals missed measurements by more, nearly always falling short, and sometimes had the wrong sign.", "The highest power factor is sought among the dopings of 10¹⁷ to 10²¹ per cm³ that give the coefficient the carriers' own sign, and leave the Fermi level within 0.5 eV of the gap.", "Doping only moves the Fermi level in the static crystal's bands, which is crude at 10²¹ per cm³. Phonon drag and polarons are left out, and whether the crystal can be so doped or so heated isn't calculated."], "caution": "Some of these results are doubtful; see the notes after them.", "values": {"net_doping_per_cm3": [1e+18, 1e+19, 1e+20, 1e+21], "seebeck_coefficient_microvolt_per_K": {"300 K": [-592, -394, -206, -66], "600 K": [-685, -488, -293, -120], "900 K": [-450, -534, -343, -158]}, "seebeck_coefficient_with_scattering_by_density_of_states_microvolt_per_K": {"300 K": [-539, -342, -157, -38], "600 K": [-630, -433, -239, -72], "900 K": [-55, -467, -288, -105]}, "seebeck_coefficient_by_axis_microvolt_per_K": {"a": {"300 K": [-604, -407, -217, -66], "600 K": [-692, -494, -298, -118], "900 K": [-441, -535, -343, -155]}, "c": {"300 K": [-532, -333, -138, -55], "600 K": [-632, -435, -244, -142], "900 K": [-549, -526, -337, -188]}}, "conductivity_over_relaxation_time_1e18_per_ohm_m_s": {"300 K": [0.035, 0.35, 3.4, 27], "600 K": [0.029, 0.29, 2.9, 25], "900 K": [0.038, 0.25, 2.5, 22]}, "conductivity_over_relaxation_time_by_axis_1e18_per_ohm_m_s": {"a": {"300 K": [0.044, 0.44, 4.3, 39], "600 K": [0.04, 0.4, 3.9, 35], "900 K": [0.053, 0.35, 3.4, 30]}, "c": {"300 K": [0.019, 0.18, 1.5, 3.8], "600 K": [0.0093, 0.092, 0.83, 5.0], "900 K": [0.0094, 0.068, 0.65, 5.3]}}, "undoped_seebeck_coefficient_microvolt_per_K": {"600 K": -78, "900 K": -3}, "undoped_seebeck_coefficient_with_scattering_by_density_of_states_microvolt_per_K": {"600 K": 487, "900 K": 365}, "undoped_seebeck_coefficient_by_axis_microvolt_per_K": {"a": {"600 K": -41, "900 K": 11}, "c": {"600 K": -580, "900 K": -208}}, "undoped_conductivity_over_relaxation_time_1e18_per_ohm_m_s": {"600 K": 0.00073, "900 K": 0.029}, "undoped_conductivity_over_relaxation_time_by_axis_1e18_per_ohm_m_s": {"a": {"600 K": 0.001, "900 K": 0.041}, "c": {"600 K": 0.00015, "900 K": 0.0059}}, "undoped_carriers_of_each_sign_per_cm3": {"600 K": 1.3e+16, "900 K": 5.5e+17}, "fermi_level_above_the_conduction_band_bottom_eV": {"300 K": [-0.12, -0.06, 0.01, 0.14], "600 K": [-0.29, -0.17, -0.05, 0.12], "900 K": [-0.47, -0.31, -0.13, 0.09]}, "conductivity_mass_in_electron_masses": {"300 K": [0.8, 0.8, 0.84, 1.0], "600 K": [0.96, 0.96, 0.98, 1.1], "900 K": [1.1, 1.1, 1.1, 1.3]}, "seebeck_mass_in_electron_masses": {"300 K": [2.1, 2.1, 2.2, 2.3], "600 K": [2.2, 2.2, 2.2, 2.2], "900 K": [2.2, 2.2, 2.2, 2.2]}, "highest_power_factor_over_relaxation_time_1e10_W_per_m_K2_s": {"300 K": 16, "600 K": 37, "900 K": 55}, "doping_at_that_power_factor_per_cm3": {"300 K": 3e+20, "600 K": 6e+20, "900 K": 9e+20}, "seebeck_coefficient_at_that_power_factor_microvolt_per_K": {"300 K": -140, "600 K": -156, "900 K": -166}, "gap_of_these_bands_eV": 0.96}, "structure": {"cell": {"a": 3.303, "c": 26.241}, "sites": [["W", "2d", "1/3", "2/3", 0.1252], ["Mo", "2d", "1/3", "2/3", 0.6247], ["Se", "2d", "1/3", "2/3", 0.3121], ["Se", "2d", "1/3", "2/3", 0.4384], ["Se", "2d", "1/3", "2/3", 0.8113], ["Se", "2d", "1/3", "2/3", 0.9382]], "relaxed_in": "r²SCAN+rVV10", "starting_structure": "a calculated one from the Alexandria database"}, "ground_state": {"method": "r²SCAN+rVV10", "program": "dft", "energy_above_hull_meV_per_atom": 1, "magnetic_order": "none"}, "notes_on_the_results": {"notes": ["The undoped crystal's own electrons and holes change the coefficient by 10 μV/K or more up to 10¹⁸ per cm³ at 900 K, and the second set's often at heavier doping and lower temperature too. Those values hang on the gap, and on giving electrons and holes the same relaxation time. r²SCAN usually makes a gap too narrow. HSE06 gives these bands a gap of 1.31 eV.", "The bands have a gap of 0.96 eV, against a gap of 1.01 eV without spin–orbit coupling.", "The sums count the calculated bands' states within 1.2 eV of the band edges, with BoltzTraP2's limit on the Fermi function's argument (fd._FD_XMAX) set to 60. For the second set, our script finds the mean squared velocity at each energy in bins of 0.005 meV, on up to eight randomly shifted k-meshes.", "BoltzTraP2 interpolated the bands from 764 k-points that symmetry leaves distinct, and misses further points near the edges by about 1 meV. The crystal's lattice planes lie up to 26.2 Å apart, so each k-point near a band edge was put on a line of 16 across the zone, at right angles to those planes. As a check, the sums were repeated with lines of half as many, and with a Fourier series that is smoother from one line to the next, each time with other random shifts. That changes the given tables of Seebeck coefficients and conductivities by 4% or less, with a coefficient's size taken as at least 86 μV/K and at most 500.", "The undoped values hang on the gap, and the coefficient above all on the assumption that electrons and holes have the same relaxation time. At 600 and 900 K the two sets disagree even in its sign, so the bands alone don't settle it. At 600 K they hold only for a perfect crystal, since a real one's defects can outnumber so few carriers. At 300 K so few carriers cross the gap that they aren't given.", "The remaining notes are on the crystal's structure and ground state.", "At its size, the gap in r²SCAN+rVV10 is typically 20 to 40% too narrow, by our tests, and can be under half the real one."]}, "run_times": {"this_property": ["r²SCAN single point, 2 runs (12 atoms): 7 s (49 k-points) and 12 s (225 k-points) on 4 vCPUs (AMD EPYC).", "r²SCAN single point with band energies, 2 runs (12 atoms, 49 k-points): 10 s (bands at 20 k-points) and 14 s (bands at 47 k-points) on 4 vCPUs (AMD EPYC).", "r²SCAN+SOC single point with band energies, 6 runs (12 atoms, 49 k-points): from 14 s (bands at 27 k-points) to 3.0 min (bands at 171 k-points) on 16 vCPUs, summing to 12 min.", "BoltzTraP2, band interpolation and Boltzmann transport, 3 runs (12 atoms, 12 bands): from 24 s (388 irreducible k-points) to 2.3 min (764 irreducible k-points) on 4 vCPUs (AMD EPYC), summing to 4.1 min.", "Together these used 3.5 vCPU-hours."]}}